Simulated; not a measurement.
{"formula": "Sr4AlTaO8", "space_group": "Cmmm", "property": "band gap under pressure", "method": {"name": "r²SCAN, from cells of slightly less and more volume with the shape and atoms relaxed, at 0 K", "program": "dft", "known_error": "In our tests of r²SCAN on nine mostly stiff crystals without moments, the gap's dE/d ln V was on average 1.0 eV from the measured one and its dE/dP 7 meV per GPa, though a soft crystal's error per GPa can be many times that."}, "notes": ["The slopes leave out spin–orbit coupling, which can change them.", "The remaining notes are on the crystal's structure and ground state.", "In a wide-gap oxide of Ti, V, Nb, Ta, Mo or W, the gap in r²SCAN is typically 0 to 15% below the measured edge of absorption, by our tests."], "caution": "Some of these results are doubtful; see the notes after them.", "values": {"gap_slope_with_pressure_meV_per_GPa": 6.9, "gap_slope_with_log_volume_eV": -0.95, "least_direct_gap_slope_with_log_volume_eV": -1.62, "hydrostatic_bulk_modulus_GPa": 138}, "structure": {"cell": {"a": 5.476, "b": 12.657, "c": 5.464}, "sites": [["Sr", "4i", 0, 0.3502, 0], ["Sr", "4j", 0, 0.1448, 0.5], ["Al", "2a", 0, 0, 0], ["Ta", "2c", 0.5, 0, 0.5], ["O", "4i", 0, 0.1555, 0], ["O", "4j", 0, 0.3405, 0.5], ["O", "8o", 0.2461, 0, 0.2469]], "relaxed_in": "r²SCAN", "starting_structure": "a guess, made by putting other elements into another crystal's structure, and relaxing or resizing it with learned potentials"}, "ground_state": {"method": "r²SCAN", "program": "dft", "energy_above_hull_meV_per_atom": 0, "band_gap_eV": 3.93, "band_gap_with_spin_orbit_eV": 3.91, "magnetic_order": "none"}, "notes_on_the_results": {"notes": ["With 2% less and more volume (steps of 0.02 in ln V), and the shape and atoms relaxed, the pressure changes by +2.90 and −2.63 GPa, which is a bulk modulus of 138 GPa. Each 1% of volume changes a by 0.34%, b by 0.31% and c by 0.35%.", "The r²SCAN gap changes by +20 meV when squeezed and by −18 meV when stretched, so dE/d ln V is −0.95 eV and dE/dP is 6.9 meV per GPa.", "The least direct gap changes by +33 meV when squeezed and by −32 meV when stretched, so its dE/d ln V is −1.62 eV and its dE/dP is 11.7 meV per GPa.", "A slope of under 1 eV in the volume is within the method's error, so even its sign is unsure."]}, "run_times": {"this_property": ["r²SCAN relaxation in a fixed cell, 6 runs (14 atoms, 200 k-points): from 8 s (2 steps) to 15 s (5 steps) on 16 vCPUs (AMD EPYC), summing to 71 s.", "r²SCAN single point with band energies, 3 runs (14 atoms, bands at 47 k-points): from 15 s (48 k-points) to 18 s (75 k-points) on 4 vCPUs (AMD EPYC), summing to 49 s.", "Together these used 22 vCPU-minutes."]}}